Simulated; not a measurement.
{"formula": "ZnSnSb2", "space_group": "I-42d", "property": "pair of antisites", "of": {"defect": "Sn and Zn on each other's sites", "charge": 0}, "method": {"name": "r²SCAN+rVV10 supercell, relaxed in a fixed cell", "program": "dft", "known_error": "It wasn't checked against measurement; in seven tests a larger cell changed it by up to 0.34 eV, and may change it by more where the two atoms aren't neighbours or leave their sites."}, "notes": ["Two nearby atoms of unlike elements, from among Sb, Sn and Zn, were exchanged in a supercell of 64 atoms that repeats every 12.6 Å, and all atoms were relaxed in the fixed cell.", "Only the neutral defect was calculated, though in a crystal with a gap a charged one may cost less.", "The values leave out spin–orbit coupling.", "The remaining notes are on the crystal's structure and ground state.", "With spin–orbit coupling a gap in r²SCAN+rVV10 is usually too narrow, so it needn't be nearer the real one than the gap without."], "caution": "The crystal's structure or ground state is in some doubt; see the notes after the results.", "values": {"energy_to_exchange_two_nearby_atoms_eV": 0.53}, "structure": {"cell": {"a": 6.277, "c": 12.607}, "sites": [["Zn", "4a", 0, 0, 0], ["Sn", "4b", 0, 0, 0.5], ["Sb", "8d", 0.2234, 0.25, 0.125]], "relaxed_in": "r²SCAN+rVV10", "starting_structure": "a calculated one from the Materials Project"}, "ground_state": {"method": "r²SCAN+rVV10", "program": "dft", "energy_above_hull_meV_per_atom": 0, "magnetic_order": "none"}, "notes_on_the_results": {"notes": ["The cheapest pair is Sn–Zn (4.44 Å), whose exchange takes 0.53 eV.", "The mean distance to the atoms that were nearest to each site goes from 2.82 to 2.62 Å with Zn on Sn's site (4 Sb) and from 2.63 to 2.83 Å with Sn on Zn's site (4 Sb).", "The crystal's gap in r²SCAN+rVV10 is 0.25 eV, and the swap leaves no level deep in it, and no free electrons or holes.", "A learned potential (PET-OMat) gave DFT its first guesses, and found no other low minimum by pushing the atoms around this pair, leaving aside any in which it goes back. Also relaxed: Sb–Sn (2.82 Å), 0.35 eV higher; Sb–Zn (2.63 Å), 1.25 eV higher.", "The remaining notes are on the crystal's structure and ground state.", "In r²SCAN+rVV10, a gap as narrow as this crystal's is often half the real one, or less."]}, "run_times": {"this_property": ["The learned potential PET-OMat, relaxations of a supercell with an antisite pair (64 atoms, 3 defect positions): 38 s on 16 vCPUs (AMD EPYC).", "r²SCAN+rVV10 relaxation in a fixed cell, 4 runs (64 atoms, 9 k-points): from 66 s (4 steps) to 1.7 min (6 steps) on 16 vCPUs (AMD EPYC), summing to 5.3 min.", "r²SCAN+rVV10 single point, 7 runs (64 atoms): from 93 s to 3.3 min (both of those: 9 k-points, spin-polarised) on 16 vCPUs, summing to 15 min.", "r²SCAN+rVV10 single point (8 atoms, 72 k-points): 11 s on 4 vCPUs (AMD EPYC).", "Together these used 5.5 vCPU-hours.", "Its runs, timed or not, include those on the perfect crystal."]}}